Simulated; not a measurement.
{"film": "ZrAl3", "face": "D0₂₃-ZrAl₃(110)", "precursor": "Zr(CH3)2Cp2", "co_reactants": ["AlI3", "H2"], "abbreviations": {"CpH": "cyclopentadiene, C5H6", "Cp": "cyclopentadienyl, C5H5"}, "about": "A calculated cycle of thermal atomic layer deposition (ALD), in growth on one face of the film itself, so it says nothing of nucleation on another material. Its values are calculated, and use a measurement only where they say so. The precursor and the process may never have been tried, and volatility wasn't calculated. * marks an adsorbed species, (g) a gas and (s) a solid. Formulas show which atoms are joined, and no multiple bonds.", "caveat": "In rev-vdW-DF2's tests of this slab with Cl, CO and an adatom, a finer k-mesh than the energies' moved an energy of adsorption by up to 0.03 eV (1.9%), a wider cell (where the site was the same) by 0.01 eV (0.7%), and more held layers by 0.05 eV (3.6%), where the percentages are of those energies' mean size. The film is taken to be this form of the crystal, though it may grow in another, or be amorphous.", "series": ["Thermal ALD on D0₂₃-ZrAl₃(110) with AlI3 and then H2, in which the metal's precursor changes", "Thermal ALD on D0₂₃-ZrAl₃(110) from Zr(CH3)2Cp2, in which the co-reactant changes", "Thermal ALD from Zr(CH3)2Cp2 and AlI3 and then H2, in which the film or its face changes"], "conditions": "Zr(CH3)2Cp2 at 10 Pa for 2 s, then AlI3 at 100 Pa for 10 s, then H2 at 100 Pa for 10 s, each followed by 5 s in vacuum. Single AlI3 units are in equilibrium with larger molecules, which are taken to land as such units with no barrier.", "method": {"slab": "The slab was cut from the crystal at rev-vdW-DF2's lattice (a = 4.007, c = 17.296 Å), and is 8.6 Å thick, with its lowest 57% of atoms held and Al outermost. In rev-vdW-DF2 it had the lowest surface energy of 26 endings of 5 low-index faces that aren't polar, each in its smallest cell, at chemical potentials midway between those of the film's equilibria with its two neighbouring solids.", "dft": "Plane-wave PAW DFT in our DFT code. Each adsorbed fragment and each step was calculated alone on a slab about 11 to 14 Å wide. Learned potentials proposed poses and paths, and rev-vdW-DF2 gave the structures and the adsorbates' harmonic vibrations. r²SCAN+rVV10, optB88-vdW and RPBE are single points on those. optB88-vdW is close kin to rev-vdW-DF2, so their agreement shows little. RPBE has no dispersion, and can leave a molecule unbound on those structures, which acts as a false barrier to its landing, so its kinetics means little for bulky precursors.", "network": "The steps were listed by rule: the loss of each ligand, the scissions of small fragments, chosen transfers of H and of ligands, and the ways to volatile products. A step outside that list may be faster. A metal complex or silane that any of our cycles doses is taken only in the pose in which it lands, even where a step makes it on the face. Some have a form that is lower by 0.2 to about 2 eV, so such a step can be far too slow. A larger ligand breaks down only by the one or two routes that a rough search with the learned potential PET-MAD found easiest, and takes H in one order. That choice matters: for one Ru precursor, adding other cycles' carbon fragments cut the growth 7 to 600 times, and the precursor's own deposition thousands of times. The co-reactant by itself runs on all this cycle's steps, which depend on the precursor's ligands, so its own deposit, and whether growth counts as self-limited, can differ greatly between cycles on one face.", "rates": "Harmonic transition-state theory, on the adsorbates' own modes less a saddle's lowest, with those under 50 cm⁻¹ raised to that, and ideal gases with their full entropy. There's no tunnelling, and equivalent paths count once. Diffusion and a molecule's landing in its adsorbed state are assumed to have no barrier. An atom joins or leaves a solid, with no barrier, as a bare adatom. On a flat face a lone one usually lies well above the solid, so the last ligand may leave more easily at a real step or island. A metal atom can also do so with one of the face's O, as at a kink, and in a further run with one halogen. Either can give etching, which may or may not be real. Where DFT's layers of a compound film's own elements, or of Al or Zn, gather into islands, atoms also pass straight between those and the solids, which can speed etching as well as growth, though a step's values are a lone adatom's. Other atoms first have to leave theirs.", "simulation": "Our own mean-field rate equations, with 15 sites a nm² and nothing fitted to measurements, ran from the clean face for up to 100 cycles. Residues can go on building up for thousands, so even a growth that isn't marked as still changing may later fall, or stop. By-products never return, one with a metal, Si or B but no C or H leaves no faster than its vapour pressure in that functional allows (where it isn't also a reactant, and the calculated solids and 100 Pa of O2 can make it up; RPBE's is often many powers of ten above the others', and can give false etching), and the face keeps its structure. In a cycle, residues stay on top and block the face, and a solid that their chemical potentials favour is only noted. The precursor was also run by itself, on the steps that all its cycles on this face share, and once more with its metal's carbides, nitrides, oxides and phosphides free to grow and one atomic layer of the film within reach. Any carbon of its own can also become graphite, with no barrier, in a third such run, and in no other. In those three its own O, and its N except on a nitride, are crowded as its other fragments are. No other solid has a surface of its own, so the model can miss the growth of an oxide that ends a real window. The cycles ended sooner only where they repeated exactly, or were very slow to integrate. Any others are marked as still changing if their deposit varied by over 5% plus 0.005 atoms a nm² in the last 30, unless they swing. A swing's mean can depend on the time steps. The metal and each calculated compound of the film's two elements can grow, with no barrier to nucleation or to mixing, though a bare metal atom reaches a compound only through its pure solid, and one atomic layer of the earlier film can react in each cycle, or in the whole of a reactant's run by itself. Many windows rest on that depth. Bare foreign adatoms that are under 1e-20 a site name no solid, unless the face also holds islands of them, or bare carbon chains.", "crowding": "A fragment's binding weakens as in DFT's layers of it, or of one with the same two or more atoms other than H, and steeply beyond the densest, which a small cell can make too sharp for a large ligand. Any other, and NH3, is raised by the layer's spreading pressure times its van der Waals footprint, and if it's volatile by at most its binding. Any attraction in DFT's layers is left out, unless single atoms gather into islands. A gas with a calculated vapour pressure counts as volatile above 1e-4 Pa, a sharp switch that can itself start or stop the growth. Only this cycle's own layers lend their curves, so another cycle on this face may crowd the same fragment differently. A molecule that may lie on top of the layer takes almost no room, so one that evaporates slowly can pile up past a layer. A metal complex's saddle is raised as its reactants are, and any other by the mean of its two sides. There are no hydrogen bonds between unlike species, so NH3 and H2O are hindered too much. In 5678 of our rev-vdW-DF2 calculations of a fragment or a saddle in a layer of another, made after this rule was chosen, the mean rise was 0.52 eV, and 0.80 eV by this rule, whose mean error was 0.50 eV (77% of the rises' mean size). 40% of those layers were of O, CO, Cl or F, and 75% on pure metals. A full layer can jam, since a step's products need their whole size in it, which can give a false lack of growth. Growth can be very sensitive to those sizes: making one residue 7% smaller cut one cycle's a hundredfold, and giving fragments that differ only in H their own sizes, in place of one, moved some onsets by over 200 K, in several functionals alike. The model also assumes that H crowds only H, that bare metal atoms crowd only each other, that a co-reactant's own O, N, halogen, Si, B, Al or Zn species crowd only each other (but for O beside a halide or oxide precursor), and that all the rest crowd each other. In DFT's layers those groups do crowd each other. The assumption stands in for a real layer's defects and for reactions on top of it, so the groups' amounts can add up to more than a real face holds. One further run has a single group. Where a layer was calculated in two cells, and its lone fragment binds more strongly in the wider one than in the narrower, that gain is left out, as is any smaller repulsion."}, "checks_against_measurements": ["This model missed our pass mark against published processes (70% of each outcome right, and temperatures within 50 K, better than guessing their median and 75% in order). So did an earlier version, whose cases guided its changes. It ran at its own doses, on flat faces, and is fitted to no case, but wasn't built blind to any. Growth counted, self-limited or not, at any temperature that the paper tried, unless one foreign solid stayed favoured. The figures are rev-vdW-DF2's. Its new cases are too few for a pass. Of 6 processes that grew the metal, it grew it in 3, but all of those are just old cases with one more dose. In 6 that grew an oxide or a nitride, it grew no metal, but nothing else either. For 7 precursors, its temperatures of decomposition were a mean 219 K from the published ones (42% of the absolute temperature; +162 K with its sign), or 120 K (23%; +40 K) if their carbon can become graphite, against 85 K for guessing their median. Many of the published ones are only upper bounds, and one is disputed. On the old cases, which are no test of the changes, it grew the metal in 19 of the 24 that did (RPBE in 4, and rev-vdW-DF2 in 2 if every adsorbate crowds every other), and wrongly in 3 of the 11 that didn't. It was off by 78 K (16%; +58 K) in 18 lowest reported temperatures of growth, against 47 K for guessing, and by 267 K (50%; +255 K) in 8 of decomposition, or 126 K (24%; +37 K) with graphite, against 86 K. Temperatures outside 50 to 650 °C count as those ends, and without graphite 9 of the 15 precursors didn't decompose below 650 °C. Most of the processes that grew the metal burn the ligands of Ru, Rh or Ir, and none confirms the model's growth from a chloride, or of a silicide or an aluminide.", "The model also missed our pass mark on published processes for Co, Cu, Ni, Pt, W and four nitrides, with no silicide or aluminide among them. They were listed beforehand, but the model was then changed after runs on closely related cycles, and a few weren't calculated. In rev-vdW-DF2 it grew the metal in 13 of 15 that did (7 if every adsorbate crowds every other, and 4 in RPBE), though two of those were only a Cu precursor's own decomposition. The count stayed at 13 until more of nitrogen's steps were added, which made it 14, but that came after these results had been seen, so the gain is no test. It grew the metal in just 2 of 12 more that had been set aside as poorer tests. It grew a conducting nitride in 2 of 10 that did, and only from 450 °C. Of 28 that gave an oxide, another nitride or nothing, it wrongly grew the conductor in 11 (4 with that crowding), and nothing in 14. With O₂ or O₃ as the only co-reactant, all 12 processes of Co, Cu, Ni and W really gave oxides, but it gave the metal in 7. It was off by a mean 122 K (23% of the absolute temperature; +89 K with its sign) in 11 lowest reported temperatures of growth, most of all on the nitrides, against 79 K for guessing their median. In 11 temperatures of decomposition, many only bounds and none on Cu or Ni, it was off by 264 K (51%; +264 K), or 135 K (26%; +84 K) with graphite, against 66 K. Those figures count as 650 °C the 2 that didn't grow below that, and the 7 that didn't decompose (1 with graphite).", "Against the tabulated enthalpies of 26 whole reactions of 12 precursors (halides, carbonyls and RuO₄), for each molecule of precursor, the mean absolute error was 1.57 eV (47% of the mean size) in rev-vdW-DF2, 1.59 (47%) in r²SCAN+rVV10, 1.94 (57%) in optB88-vdW and 1.76 (52%) in RPBE. Every one was too far uphill in every method, so the methods' spread doesn't show this error. VASP repeated three of them in all but RPBE, and was a further 0.05 to 0.36 eV uphill (2% to 13% of the error). In rev-vdW-DF2, 93 differences between them of over 0.3 eV (5.1 on average) were 15% off, and 95% had the right sign. So rev-vdW-DF2 missed our pass mark (0.5 eV and 15%). For 3 that burn two precursors' ligands, the mean absolute error was 5.53 eV (8.9% of the mean size) in rev-vdW-DF2, 4.46 (7.1%) in r²SCAN+rVV10, 5.67 (9.1%) in optB88-vdW and 4.88 (7.8%) in RPBE. So rev-vdW-DF2 missed our pass mark (the same).", "Against 15 barriers of small molecules on Ru, Rh, Ir and NiAl, derived from measurements (three are those of functionals that match molecular beams, one of them RPBE), the mean absolute error was 0.41 eV (46% of the mean size) in rev-vdW-DF2, 0.50 (55%) in r²SCAN+rVV10, 0.35 (39%) in optB88-vdW and 0.16 (18%) in RPBE. On average rev-vdW-DF2 put the 7 from the gas 0.56 eV (77%) too low, the 5 splittings on the surface 0.29 eV (31%) too low and the 3 recombinations 0.28 eV (22%) too high. In rev-vdW-DF2, 29 differences between them of over 0.2 eV (0.87 on average) were 58% off, and 86% had the right sign. So rev-vdW-DF2 missed our pass mark (0.2 eV and 25%, with differences under 50% off and 85% right in sign). RPBE met it. Trends between faces are barely tested. No measured case had a halogen, a precursor or a large ligand, or was on Mo or a silicide.", "Against 9 binding energies of H, O and small molecules on Ru, Rh and Ir, derived from measurements, the mean absolute error was 0.33 eV (29% of the mean size) in rev-vdW-DF2, 0.49 (43%) in r²SCAN+rVV10, 0.33 (29%) in optB88-vdW and 0.29 (25%) in RPBE. In rev-vdW-DF2, all of them were too strong. RPBE's error is mostly that of NH₃ and two alkanes, which it binds too weakly or not at all. In rev-vdW-DF2, 7 differences between them of over 0.2 eV (0.61 on average) were 25% off, and 100% had the right sign. So rev-vdW-DF2 missed our pass mark (0.2 eV and 25%, with differences under 50% off and 85% right in sign). Trends between faces are barely tested. No measured case had a halogen, a precursor or a large ligand, or was on Mo or a compound."], "this_network": {"fragments": 77, "steps": {"with a saddle": 104, "with no saddle on their lowest proposed path": 5, "with an estimated top": 3, "left out for want of a value": 1}, "layers": 12, "left_out": ["AlI* + H* → Al* + HI*"]}, "how_steps_are_given": "Each functional's list is the reaction energy and the barrier (electronic, in eV), and log10 of the rate constant per second at 200, 300 and 400 °C. All are for the bare face, and count from reactants that lie apart, so crowding changes them. A rate is the constant times each reactant's coverage, and a landing's is for one site at its dose's pressure. The bonds and the prefactor are rev-vdW-DF2's, and the prefactor goes with the electronic barrier at 300 °C. The lists of fastest steps rank only scissions, chosen transfers and desorption, and not additions or most other reverse steps, which may be faster.", "cycle": {"simulation": "rev-vdW-DF2's at 400 °C", "outcome": "etching, with solid C favoured; a dose converts or removes nearly all of the main solid within reach, so the amounts may depend on that assumed depth", "route": "A closed route for one unit of film, which doesn't run at any useful rate. It's pieced together from the commonest steps in any of that simulation's cycles, with a preference for taking up a co-reactant and for ordinary by-products. It builds more of a large ligand than it takes up, by running that ligand's breakdown backwards. That is unlikely to be real, as the listed steps can make few other large molecules.", "net": {"reaction": "Zr(CH3)2Cp2(g) + 3/2 [AlI3]2(g) + 37/10 H2(g) → ZrAl3(s) + 12/5 CpH(g) + 9 HI(g)", "electronic energy, and free energy at 200, 300 and 400 °C with each gas at 1 bar, in eV": {"rev-vdW-DF2": [11.19, 7.15, 6.42, 5.7], "r²SCAN+rVV10": [12.17, 8.14, 7.4, 6.68], "optB88-vdW": [12.06, 8.03, 7.29, 6.58], "RPBE": [10.07, 6.03, 5.3, 4.58]}, "agreement": "The functionals agree on the sign at 300 °C, where they differ by up to 2.10 eV, or 32% of its mean size."}, "doses": [{"dose": "Zr(CH3)2Cp2", "sum": "Zr(CH3)2Cp2(g) → Zr(cyclo[CCHCHCHCH])* + 2/5 cyclo[CCCHCHCH]* + CCHCHCC* + 22/5 H2(g)", "steps": [{"step": "Zr(CH3)2Cp2(g) → Zr(CH3)2Cp2*", "rev-vdW-DF2": [-0.76, 0.0, 3.7, 3.7, 3.6], "r²SCAN+rVV10": [-0.85, 0.0, 3.7, 3.7, 3.6], "optB88-vdW": [-0.83, 0.0, 3.7, 3.7, 3.6], "RPBE": [0.2, 0.2, -4.5, -3.9, -3.4]}, {"step": "Zr(CH3)2Cp2* → Zr(CH3)Cp2* + CH3*", "rev-vdW-DF2": [-0.8, 0.63, 7.1, 8.2, 9.0], "r²SCAN+rVV10": [-0.68, 0.6, 7.4, 8.5, 9.2], "optB88-vdW": [-0.77, 0.6, 7.4, 8.5, 9.2], "RPBE": [-0.49, 0.52, 8.3, 9.2, 9.8], "bonds_at_the_saddle": "Zr–C 3.63 Å", "log10_prefactor": 13.7}, {"step": "Zr(CH3)Cp2* → ZrCp2* + CH3*", "rev-vdW-DF2": [-0.02, 0.48, 7.8, 8.7, 9.3], "r²SCAN+rVV10": [-0.01, 0.54, 7.2, 8.2, 8.9], "optB88-vdW": [0.05, 0.45, 8.1, 9.0, 9.5], "RPBE": [0.08, 0.44, 8.3, 9.1, 9.6], "bonds_at_the_saddle": "Zr–C 3.12 Å", "log10_prefactor": 12.9}, {"step": "ZrCp2* → Zr(Cp)* + (Cp)*", "rev-vdW-DF2": [-0.43, 0.32, 9.6, 10.2, 10.7], "r²SCAN+rVV10": [-0.42, 0.37, 9.1, 9.8, 10.3], "optB88-vdW": [-0.47, 0.26, 10.3, 10.8, 11.1], "RPBE": [-0.78, 0.04, 12.6, 12.7, 12.7], "bonds_at_the_saddle": "Zr–C 4.22 Å", "log10_prefactor": 13.0}, {"step": "Zr(Cp)* → Zr(cyclo[CCHCHCHCH])* + H*", "rev-vdW-DF2": [0.56, 1.76, -4.6, -1.7, 0.4], "r²SCAN+rVV10": [0.59, 1.84, -5.6, -2.5, -0.3], "optB88-vdW": [0.58, 1.83, -5.4, -2.3, -0.1], "RPBE": [0.76, 1.98, -7.0, -3.6, -1.2], "bonds_at_the_saddle": "C–H 1.61 Å", "log10_prefactor": 13.8}, {"step": "(Cp)* → cyclo[CCHCHCHCH]* + H*", "rev-vdW-DF2": [0.28, 1.22, 1.5, 3.5, 4.9], "r²SCAN+rVV10": [0.3, 1.29, 0.8, 2.9, 4.4], "optB88-vdW": [0.25, 1.32, 0.5, 2.7, 4.2], "RPBE": [0.3, 1.41, -0.5, 1.8, 3.4], "bonds_at_the_saddle": "C–H 1.67 Å", "log10_prefactor": 14.2}, {"step": "cyclo[CCHCHCHCH]* → cyclo[CCCHCHCH]* + H*", "rev-vdW-DF2": [-0.02, 0.97, 3.9, 5.4, 6.5], "r²SCAN+rVV10": [-0.03, 0.94, 4.2, 5.6, 6.7], "optB88-vdW": [0.04, 1.06, 2.9, 4.6, 5.8], "RPBE": [0.32, 1.26, 0.8, 2.8, 4.3], "bonds_at_the_saddle": "C–H 1.59 Å", "log10_prefactor": 14.0}, {"step": "cyclo[CCCHCHCH]* → CCHCHCHC*", "times": "3/5", "rev-vdW-DF2": [0.64, 0.98, 3.2, 5.0, 6.3], "r²SCAN+rVV10": [0.59, 1.03, 2.6, 4.5, 5.9], "optB88-vdW": [0.51, 0.91, 3.9, 5.6, 6.8], "RPBE": [0.65, 0.95, 3.5, 5.3, 6.5], "bonds_at_the_saddle": "C–C 2.25 Å", "log10_prefactor": 13.6}, {"step": "CCHCHCHC* → CCHCHCC* + H*", "times": "3/5", "rev-vdW-DF2": [0.2, 1.01, 3.7, 5.4, 6.5], "r²SCAN+rVV10": [0.18, 1.13, 2.4, 4.3, 5.6], "optB88-vdW": [0.2, 1.05, 3.3, 5.0, 6.2], "RPBE": [0.32, 1.18, 1.9, 3.8, 5.2], "bonds_at_the_saddle": "C–H 1.52 Å", "log10_prefactor": 14.2}, {"step": "CH3* → CH2* + H*", "times": "2", "rev-vdW-DF2": [-0.19, 1.27, -0.1, 2.0, 3.5], "r²SCAN+rVV10": [-0.21, 1.28, -0.2, 1.9, 3.4], "optB88-vdW": [-0.19, 1.35, -0.9, 1.3, 2.9], "RPBE": [-0.04, 1.44, -1.8, 0.6, 2.3], "bonds_at_the_saddle": "C–H 1.62 Å", "log10_prefactor": 13.2}, {"step": "CH2* → CH* + H*", "times": "2", "rev-vdW-DF2": [0.4, 1.18, 2.0, 3.9, 5.3], "r²SCAN+rVV10": [0.32, 1.28, 0.9, 3.1, 4.6], "optB88-vdW": [0.4, 1.22, 1.6, 3.6, 5.0], "RPBE": [0.58, 1.36, 0.1, 2.4, 4.0], "bonds_at_the_saddle": "C–H 1.75 Å", "log10_prefactor": 14.3}, {"step": "2 CH* → C2H2*", "times": "4/5", "rev-vdW-DF2": [-0.13, 0.97, 2.0, 3.8, 5.0], "r²SCAN+rVV10": [-0.02, 1.27, -1.2, 1.1, 2.8], "optB88-vdW": [-0.02, 1.03, 1.3, 3.3, 4.6], "RPBE": [-0.18, 0.96, 2.1, 3.9, 5.1], "bonds_at_the_saddle": "C–C 2.19 Å", "log10_prefactor": 12.3}, {"step": "C2H2* → CHC* + H*", "times": "4/5", "rev-vdW-DF2": [0.8, 1.63, -2.1, 0.7, 2.7], "r²SCAN+rVV10": [0.99, 1.89, -4.8, -1.6, 0.7], "optB88-vdW": [0.78, 1.61, -1.8, 0.9, 2.8], "RPBE": [0.84, 1.67, -2.4, 0.4, 2.4], "bonds_at_the_saddle": "C–H 1.92 Å", "log10_prefactor": 15.1}, {"step": "CHC* → C2* + H*", "times": "2/5", "rev-vdW-DF2": [0.36, 0.9, 5.0, 6.5, 7.5], "r²SCAN+rVV10": [0.37, 0.98, 4.1, 5.8, 6.9], "optB88-vdW": [0.32, 0.86, 5.4, 6.8, 7.8], "RPBE": [0.36, 0.92, 4.8, 6.3, 7.4], "bonds_at_the_saddle": "C–H 1.86 Å", "log10_prefactor": 14.4}, {"step": "CHC* + CH* → CHCHC*", "times": "2/5", "rev-vdW-DF2": [-0.54, 0.82, 3.9, 5.4, 6.5], "r²SCAN+rVV10": [-0.48, 0.86, 3.4, 5.1, 6.2], "optB88-vdW": [-0.48, 0.84, 3.6, 5.2, 6.3], "RPBE": [-0.64, 0.81, 3.9, 5.5, 6.5], "bonds_at_the_saddle": "C–C 2.09 Å", "log10_prefactor": 12.6}, {"step": "CHCHC* + C2* → CCHCHCC*", "times": "2/5", "rev-vdW-DF2": [-0.45, 1.0, 1.9, 3.8, 5.1], "r²SCAN+rVV10": [-0.57, 1.06, 1.3, 3.3, 4.7], "optB88-vdW": [-0.47, 1.03, 1.6, 3.5, 4.9], "RPBE": [-0.48, 1.1, 0.9, 2.9, 4.4], "bonds_at_the_saddle": "C–C 2.10 Å", "log10_prefactor": 12.6}, {"step": "2 H* → H2*", "times": "22/5", "note": "Its top is the highest of several saddles.", "rev-vdW-DF2": [0.5, 1.0, 2.9, 4.7, 6.0], "r²SCAN+rVV10": [0.6, 1.1, 1.8, 3.8, 5.2], "optB88-vdW": [0.48, 1.07, 2.1, 4.1, 5.5], "RPBE": [0.38, 1.03, 2.6, 4.5, 5.8], "bonds_at_the_saddle": "H–H 1.08 Å", "log10_prefactor": 13.5}, {"step": "H2* → H2(g)", "times": "22/5", "rev-vdW-DF2": [0.06, 0.06, 11.4, 11.4, 11.3], "r²SCAN+rVV10": [0.05, 0.05, 11.5, 11.4, 11.4], "optB88-vdW": [0.07, 0.07, 11.3, 11.3, 11.2], "RPBE": [-0.01, 0.0, 12.1, 11.9, 11.8], "log10_prefactor": 11.9}]}, {"dose": "AlI3", "sum": "Zr(cyclo[CCHCHCHCH])* + 3/2 [AlI3]2(g) + CCHCHCC* → ZrAl3(s) + 2 cyclo[CCCHCHCH]* + 9 I*", "steps": [{"step": "Zr(cyclo[CCHCHCHCH])* → Zr* + cyclo[CCHCHCHCH]*", "rev-vdW-DF2": [1.69, 2.29, -10.9, -6.7, -3.7], "r²SCAN+rVV10": [1.77, 2.48, -12.9, -8.3, -5.1], "optB88-vdW": [1.63, 2.25, -10.5, -6.3, -3.4], "RPBE": [1.57, 2.3, -10.9, -6.7, -3.8], "bonds_at_the_saddle": "Zr–C 3.70 Å", "log10_prefactor": 13.5}, {"step": "cyclo[CCHCHCHCH]* → cyclo[CCCHCHCH]* + H*", "values": "as above"}, {"step": "[AlI3]2(g) → 2 AlI3*", "times": "3/2", "rev-vdW-DF2": [-4.11, 0.0, 3.1, 1.4, 0.2], "r²SCAN+rVV10": [-4.07, 0.0, 4.0, 2.5, 1.1], "optB88-vdW": [-3.98, 0.0, 3.4, 1.7, 0.4], "RPBE": [-2.38, 0.0, -0.9, -1.9, -2.6]}, {"step": "CCHCHCC* + H* → CCHCHCHC*", "rev-vdW-DF2": [-0.2, 0.8, 4.2, 5.6, 6.7], "r²SCAN+rVV10": [-0.18, 0.96, 2.5, 4.3, 5.6], "optB88-vdW": [-0.2, 0.85, 3.7, 5.3, 6.4], "RPBE": [-0.32, 0.86, 3.6, 5.2, 6.3], "bonds_at_the_saddle": "C–H 1.52 Å", "log10_prefactor": 12.7}, {"step": "CCHCHCHC* → cyclo[CCCHCHCH]*", "rev-vdW-DF2": [-0.64, 0.34, 9.3, 10.0, 10.4], "r²SCAN+rVV10": [-0.59, 0.44, 8.2, 9.1, 9.6], "optB88-vdW": [-0.51, 0.4, 8.7, 9.4, 10.0], "RPBE": [-0.65, 0.3, 9.8, 10.3, 10.7], "bonds_at_the_saddle": "C–C 2.25 Å", "log10_prefactor": 13.0}, {"step": "AlI3* → AlI2* + I*", "times": "3", "note": "Its lowest proposed path had no saddle. Any further barrier is the height of a pose on that path over the lowest one.", "rev-vdW-DF2": [-0.28, 0.0, 13.0, 13.1, 13.1], "r²SCAN+rVV10": [-0.32, 0.0, 13.0, 13.1, 13.1], "optB88-vdW": [-0.27, 0.0, 13.0, 13.1, 13.1], "RPBE": [-0.39, 0.0, 13.0, 13.1, 13.1], "log10_prefactor": 13.1}, {"step": "AlI2* → AlI* + I*", "times": "3", "rev-vdW-DF2": [0.06, 0.16, 10.7, 11.0, 11.2], "r²SCAN+rVV10": [-0.01, 0.18, 10.6, 10.9, 11.1], "optB88-vdW": [0.06, 0.16, 10.7, 11.0, 11.2], "RPBE": [-0.03, 0.15, 10.9, 11.1, 11.3], "bonds_at_the_saddle": "Al–I 3.10 Å", "log10_prefactor": 12.4}, {"step": "AlI* → Al* + I*", "times": "3", "rev-vdW-DF2": [-0.43, 0.19, 10.5, 10.8, 11.1], "r²SCAN+rVV10": [-0.4, 0.29, 9.3, 9.9, 10.3], "optB88-vdW": [-0.41, 0.19, 10.4, 10.8, 11.0], "RPBE": [-0.36, 0.25, 9.8, 10.2, 10.6], "bonds_at_the_saddle": "Al–I 3.12 Å", "log10_prefactor": 12.5}, {"step": "Zr* → Zr(s)", "reaction_energy_eV": {"rev-vdW-DF2": -0.55, "r²SCAN+rVV10": -0.43, "optB88-vdW": -0.56, "RPBE": -0.34}}, {"step": "2/3 Zr(s) + Al* → 1/3 Zr2Al3(s)", "times": "3/2", "reaction_energy_eV": {"rev-vdW-DF2": -0.89, "r²SCAN+rVV10": -1.02, "optB88-vdW": -0.87, "RPBE": -0.86}}, {"step": "1/3 Zr2Al3(s) + Al* → 2/3 ZrAl3(s)", "times": "3/2", "reaction_energy_eV": {"rev-vdW-DF2": -0.47, "r²SCAN+rVV10": -0.51, "optB88-vdW": -0.44, "RPBE": -0.42}}]}, {"dose": "H2", "sum": "12/5 cyclo[CCCHCHCH]* + 81/10 H2(g) + 9 I* → 12/5 CpH(g) + 9 HI(g)", "steps": [{"step": "H2(g) → H2*", "times": "81/10", "rev-vdW-DF2": [-0.06, 0.0, 5.8, 5.7, 5.7], "r²SCAN+rVV10": [-0.05, 0.0, 5.8, 5.7, 5.7], "optB88-vdW": [-0.07, 0.0, 5.8, 5.7, 5.7], "RPBE": [0.01, 0.01, 5.8, 5.7, 5.7]}, {"step": "H2* → 2 H*", "times": "81/10", "note": "Its top is the highest of several saddles.", "rev-vdW-DF2": [-0.5, 0.49, 5.4, 6.1, 6.6], "r²SCAN+rVV10": [-0.6, 0.51, 5.2, 6.0, 6.5], "optB88-vdW": [-0.48, 0.59, 4.4, 5.3, 5.9], "RPBE": [-0.38, 0.65, 3.7, 4.7, 5.4], "bonds_at_the_saddle": "H–H 1.08 Å", "log10_prefactor": 10.4}, {"step": "cyclo[CCCHCHCH]* + H* → cyclo[CCHCHCHCH]*", "times": "12/5", "rev-vdW-DF2": [0.02, 1.0, 2.6, 4.5, 5.8], "r²SCAN+rVV10": [0.03, 0.97, 2.9, 4.7, 6.0], "optB88-vdW": [-0.04, 1.03, 2.3, 4.2, 5.6], "RPBE": [-0.32, 0.94, 3.1, 4.9, 6.2], "bonds_at_the_saddle": "C–H 1.59 Å", "log10_prefactor": 13.2}, {"step": "cyclo[CCHCHCHCH]* + H* → (Cp)*", "times": "12/5", "rev-vdW-DF2": [-0.28, 0.95, 3.2, 4.9, 6.1], "r²SCAN+rVV10": [-0.3, 0.99, 2.8, 4.5, 5.8], "optB88-vdW": [-0.25, 1.07, 1.9, 3.8, 5.2], "RPBE": [-0.3, 1.12, 1.4, 3.4, 4.9], "bonds_at_the_saddle": "C–H 1.67 Å", "log10_prefactor": 13.2}, {"step": "(Cp)* + H* → CpH*", "times": "12/5", "rev-vdW-DF2": [0.21, 1.08, 1.1, 3.0, 4.4], "r²SCAN+rVV10": [0.28, 1.16, 0.2, 2.3, 3.8], "optB88-vdW": [0.19, 1.13, 0.6, 2.7, 4.1], "RPBE": [0.18, 1.18, 0.1, 2.2, 3.7], "bonds_at_the_saddle": "C–H 1.43 Å", "log10_prefactor": 12.6}, {"step": "CpH* → CpH(g)", "times": "12/5", "rev-vdW-DF2": [1.19, 1.19, 5.3, 7.4, 8.8], "r²SCAN+rVV10": [1.22, 1.22, 5.1, 7.2, 8.6], "optB88-vdW": [1.25, 1.25, 4.8, 6.9, 8.4], "RPBE": [0.38, 0.38, 13.0, 13.1, 13.1], "log10_prefactor": 17.9}, {"step": "H* + I* → HI*", "times": "9", "rev-vdW-DF2": [1.87, 1.87, -6.7, -3.2, -0.8], "r²SCAN+rVV10": [2.04, 2.04, -8.5, -4.7, -2.1], "optB88-vdW": [1.9, 1.9, -6.9, -3.4, -1.0], "RPBE": [1.81, 1.82, -6.1, -2.8, -0.4], "bonds_at_the_saddle": "I–H 1.78 Å", "log10_prefactor": 13.3}, {"step": "HI* → HI(g)", "times": "9", "rev-vdW-DF2": [0.38, 0.38, 10.7, 11.4, 11.8], "r²SCAN+rVV10": [0.36, 0.36, 11.0, 11.6, 12.0], "optB88-vdW": [0.41, 0.41, 10.5, 11.2, 11.6], "RPBE": [0.03, 0.03, 13.0, 13.1, 13.1], "log10_prefactor": 14.7}]}]}, "competing_reactions": {"fastest_steps_of_each_reactant_and_ligand": {"Zr(CH3)2Cp2*": [{"step": "Zr(CH3)2Cp2* → Zr(CH3)2Cp2(g)", "rev-vdW-DF2": [0.76, 0.76, 11.0, 12.2, 13.0], "r²SCAN+rVV10": [0.85, 0.85, 9.9, 11.3, 12.3], "optB88-vdW": [0.83, 0.83, 10.2, 11.5, 12.4], "RPBE": [-0.2, 0.0, 13.0, 13.1, 13.1], "log10_prefactor": 18.8}, {"step": "Zr(CH3)2Cp2* → Zr(CH3)Cp2* + CH3*", "values": "as above"}, {"step": "Zr(CH3)2Cp2* → Zr(cyclo[CCHCHCHCH])(CH3)2(Cp)* + H*", "rev-vdW-DF2": [-0.36, 0.75, 6.2, 7.3, 8.1], "r²SCAN+rVV10": [-0.34, 0.85, 5.2, 6.5, 7.4], "optB88-vdW": [-0.39, 0.8, 5.7, 6.9, 7.7], "RPBE": [-0.06, 1.13, 2.2, 4.0, 5.3], "bonds_at_the_saddle": "C–H 1.42 Å", "log10_prefactor": 13.9}], "AlI3*": [{"step": "AlI3* → AlI2* + I*", "values": "as above"}, {"step": "AlI3* → AlI3(g)", "rev-vdW-DF2": [2.56, 2.56, -9.4, -4.8, -1.6], "r²SCAN+rVV10": [2.6, 2.6, -9.8, -5.2, -2.0], "optB88-vdW": [2.51, 2.51, -8.9, -4.4, -1.3], "RPBE": [1.51, 1.51, 1.8, 4.4, 6.2], "log10_prefactor": 17.7}], "H2*": [{"step": "H2* → H2(g)", "values": "as above"}, {"step": "H2* → 2 H*", "values": "as above"}], "CH3*": [{"step": "CH3* → CH2* + H*", "values": "as above"}, {"step": "CH3* → CH3(g)", "rev-vdW-DF2": [2.19, 2.19, -6.6, -2.8, -0.2], "r²SCAN+rVV10": [2.03, 2.03, -5.0, -1.5, 1.0], "optB88-vdW": [2.19, 2.19, -6.7, -2.8, -0.2], "RPBE": [1.84, 1.84, -3.0, 0.2, 2.4], "log10_prefactor": 16.4}], "(Cp)*": [{"step": "(Cp)* → cyclo[CCHCHCHCH]* + H*", "values": "as above"}]}, "the_precursor_alone": {"about": "One dose and purge of the precursor on the clean face at 400 °C, in rev-vdW-DF2's simulation.", "gases_given_off_less_taken_up_per_nm2": {"H2(g)": 3.7, "Zr(CH3)2Cp2(g)": -0.82}, "left_on_each_nm2": {"C*": 0.93, "Zr(cyclo[CCHCHCHCH])*": 0.5, "C2*": 0.43, "cyclo[CCCHCHCH]*": 0.4, "CCHCHCC*": 0.37, "Zr(Cp)*": 0.32}, "one_of_its_routes": "Zr(CH3)2Cp2(g) → Zr(Cp)* + cyclo[CCCHCHCH]* + 4 H2(g) + 2 C*", "steps": [{"step": "Zr(CH3)2Cp2(g) → Zr(CH3)2Cp2*", "values": "as above"}, {"step": "Zr(CH3)2Cp2* → Zr(CH3)Cp2* + CH3*", "values": "as above"}, {"step": "Zr(CH3)Cp2* → ZrCp2* + CH3*", "values": "as above"}, {"step": "ZrCp2* → Zr(Cp)* + (Cp)*", "values": "as above"}, {"step": "(Cp)* → cyclo[CCHCHCHCH]* + H*", "values": "as above"}, {"step": "cyclo[CCHCHCHCH]* → cyclo[CCCHCHCH]* + H*", "values": "as above"}, {"step": "CH3* → CH2* + H*", "times": "2", "values": "as above"}, {"step": "CH2* → CH* + H*", "times": "2", "values": "as above"}, {"step": "CH* → C* + H*", "times": "2", "rev-vdW-DF2": [0.66, 1.62, -3.1, -0.2, 1.7], "r²SCAN+rVV10": [0.78, 1.88, -5.8, -2.5, -0.2], "optB88-vdW": [0.62, 1.62, -3.0, -0.2, 1.8], "RPBE": [0.76, 1.75, -4.4, -1.4, 0.8], "bonds_at_the_saddle": "C–H 1.59 Å", "log10_prefactor": 14.0}, {"step": "2 H* → H2*", "times": "4", "values": "as above"}, {"step": "H2* → H2(g)", "times": "4", "values": "as above"}]}, "by_thermodynamics": {"about": "Each reactant's most favourable overall reaction by itself or with the film, whatever its rate, among the calculated solids and this network's gases, by rev-vdW-DF2's free energy at 300 °C.", "Zr(CH3)2Cp2": {"reaction": "44/13 ZrAl3(s) + Zr(CH3)2Cp2(g) → 33/13 Al4C3(s) + 57/13 ZrC(s) + 8 H2(g)", "electronic energy, and free energy at 200, 300 and 400 °C with each gas at 1 bar, in eV": {"rev-vdW-DF2": [-3.85, -8.98, -9.66, -10.37], "r²SCAN+rVV10": [-4.11, -9.24, -9.92, -10.63], "optB88-vdW": [-5.34, -10.47, -11.15, -11.86], "RPBE": [0.51, -4.62, -5.3, -6.01]}, "agreement": "The functionals agree on the sign at 300 °C, where they differ by up to 5.85 eV, or 65% of its mean size."}, "AlI3": "none", "H2": "none"}, "decomposition_in_the_gas": {"method": "Single points in Gaussian bases in our DFT code, on PBE0-D3(BJ) structures, for the single steps that a search with the learned potential OrbMol-v2 found likeliest. Saddles have transition-state theory's rates, and bonds that break without one a ceiling, from rejoining at every collision. The rates are for 10 Pa of the vapour in 100 Pa of N2, and are forward ones alone, so less is lost where the products rejoin. Surfaces, chains and routes of several steps aren't counted, and can be far faster. Against 5 measured rates of silanes' and aluminium alkyls' eliminations at high pressure, the rates were off by a mean factor of 18.1 in ωB97M-V, 19.8 in PBE0-D3(BJ) and 86.0 in r²SCAN-D4. As free-energy barriers, in ωB97M-V, 8 differences between them of over 0.2 eV (0.68 on average) were 29% off, and 100% had the right sign. So ωB97M-V missed our pass mark (tenfold, with differences under 50% off and 85% right in sign). No transition metal's rate was checked, nor the slowing at low pressure. These rates aren't in the simulation.", "Zr(CH3)2Cp2": {"fastest_at_400_°C": "Zr(CH3)2Cp2 → Zr(CH2)Cp2 + CH4", "doubts": ["Some of these results are doubtful; see the notes after them."], "log10 of the calculated channels' forward rate per second at 200, 300 and 400 °C": {"ωB97M-V": [-6.9, -3.5, -1.0], "PBE0-D3(BJ)": [-4.8, -1.8, 0.4], "r²SCAN-D4": [-4.4, -1.5, 0.7], "ωB97M(2)": [-5.5, -2.4, -0.2]}, "notes_on_the_results": {"doubts": ["The total lacks Zr(CH3)2Cp2 → ZrCp2 + C2H6, which has no rate but may be faster."]}}, "AlI3": {"fastest_at_400_°C": "AlI3 → AlI2 + I", "log10 of a ceiling on the calculated channels' forward rate per second at 200, 300 and 400 °C": {"ωB97M-V": [-21.0, -15.3, -11.3], "PBE0-D3(BJ)": [-20.9, -15.2, -11.2], "r²SCAN-D4": [-20.4, -14.8, -10.9], "ωB97M(2)": [-22.0, -16.1, -12.0], "CCSD(T)": [-21.9, -16.1, -12.0]}, "notes_on_the_results": {"doubts": ["The splitting of Al2I6 isn't counted as decomposition. In ωB97M-V, 14.1% of the formula units in 10 Pa are single AlI3 at 100 °C, and 100% at 400 °C. The total lacks their reactions with each other, and the oligomers' own channels."]}}, "H2": {"fastest_at_400_°C": "H2 → 2 H", "log10 of a ceiling on the calculated channels' forward rate per second at 200, 300 and 400 °C": {"ωB97M-V": [-39.8, -31.6, -25.8], "PBE0-D3(BJ)": [-38.0, -30.1, -24.5], "r²SCAN-D4": [-39.4, -31.3, -25.6], "ωB97M(2)": [-39.8, -31.6, -25.8], "CCSD(T)": [-40.2, -31.9, -26.1]}}}}, "simulated_growth": {"about": "Simulated every 25 °C. Growth is the metal's atoms a nm² in the last cycle, and counts from 0.15. It's unlimited, as in chemical vapour deposition, if it's over 30 or if a dose of the precursor by itself still deposits over a quarter as much after 200 to 1,900 s of it, on the shared steps, which lack any traps or routes that this cycle's add. That deposit may then still be changing, by tenfold or more. What one reactant deposits otherwise is named at about that share, and etching is a net loss of the metal. Such rates assume an endless supply of gas. Self-limited growth needn't be saturated, since the cycle may clear the residues that stop a reactant by itself. A window is where growth is self-limited, the metal's share of the deposit is within 9 at.% of the film's, the precursor doesn't go on depositing with its residues, and no foreign solid is named. One is named only if it's favoured at the end of every dose (in unlimited growth, of the precursor's), among the elements and the incomplete set of compounds, nearly all binary, that were calculated. The face also has to hold over one atom a nm² of each of its foreign elements, even if only in whole ligands, so a solid may be favoured within a window too. Of several, the one that gains most for each of its atoms is named, though another may be more stable. All four functionals put every checked deposition from a halide, a carbonyl or RuO4 too far uphill, by about half of its enthalpy's mean size, so a lack of growth, or etching, may be false even where they agree.", "doubt": "The precursor's carbon has no sink in the model's main runs, so any that stays shuts the face, and limits the growth by assumption. A lack of deposition by the precursor alone, or a window's upper end, is therefore no sign that it's stable. In the other limit, if its carbon can also become graphite with no barrier, which may be too easy, the precursor alone first goes on depositing at 500 °C in rev-vdW-DF2. Only bare C atoms and chains become graphite, so any other fragments can jam the face, and delay that by over 100 K. In rev-vdW-DF2 at 350 to 400 °C a dose converts or removes nearly all of the main solid in the one layer within reach, so with a deeper reach it might go on. Near or below the simulated amounts of I*, DFT's layers rebuild the face or react, so their saturation is unsure, and a real face may go on reacting.", "rev-vdW-DF2": {"outcomes": {"50 to 275 °C": "no growth of ZrAl3, with solid ZrC favoured", "300 to 325 °C": "etching, with solid ZrC favoured", "350 to 500 °C": "etching, with solid C favoured; a dose converts or removes nearly all of the main solid within reach, so the amounts may depend on that assumed depth", "525 °C": "etching, with solid ZrC favoured; a dose converts or removes nearly all of the main solid within reach, so the amounts may depend on that assumed depth", "550 to 650 °C": "etching; a dose converts or removes nearly all of the main solid within reach, so the amounts may depend on that assumed depth"}, "°C": [100, 150, 200, 250, 300, 350, 400], "Zr in a cycle": [0, 0, 0, -0.025, -0.41, -3.8, -3.8], "Al in a cycle": [-0.011, -0.005, -0.011, -0.075, -1.2, -11, -11], "Zr from the precursor alone, with no sink for its carbon": [0, 0, 0, 0, 0, 0, 0], "Zr from the precursor alone, if its residues can form solids, and its carbon graphite, with no barrier": [0, 0, 0, 0, 0, 0, 0], "where_the_film_loses_almost_only_Al,_which_can't_last": "75 to 175 °C", "C left in broken ligands by its first dose": [1.0, 3.5, 5.2, 5.2, 5.5, 6.9, 8.2], "at_275_°C_where_the_cycles_give_no_growth": {"left_on_each_nm2": {"I*": 4.0, "Zr(Cp)*": 1.3, "cyclo[CCCHCHCH]*": 0.72, "Al*": 0.072}}}, "r²SCAN+rVV10": {"outcomes": {"50 to 75 °C": "no growth of ZrAl3, with solid ZrI3 favoured", "100 to 375 °C": "no growth of ZrAl3, with solid ZrC favoured", "400 to 450 °C": "etching, with solid ZrC favoured", "475 °C": "etching, with solid ZrC favoured; a dose converts or removes nearly all of the main solid within reach, so the amounts may depend on that assumed depth", "500 to 550 °C": "etching, with solid C favoured; a dose converts or removes nearly all of the main solid within reach, so the amounts may depend on that assumed depth", "575 °C": "etching, with solid ZrC favoured; a dose converts or removes nearly all of the main solid within reach, so the amounts may depend on that assumed depth", "600 to 650 °C": "etching; a dose converts or removes nearly all of the main solid within reach, so the amounts may depend on that assumed depth"}, "°C": [100, 150, 200, 250, 300, 350, 400], "Zr in a cycle": [0, 0, 0, 0, -0.014, -0.053, -0.2], "Al in a cycle": [-0.0069, -0.02, -0.015, -0.025, -0.038, -0.16, -0.6], "Zr from the precursor alone, with no sink for its carbon": [0, 0, 0, 0, 0, 0, 0], "Zr from the precursor alone, if its residues can form solids, and its carbon graphite, with no barrier": [0, 0, 0, 0, 0, 0, 0], "still_changing_in_the_last_cycle": "250 to 325 °C", "where_the_film_loses_almost_only_Al,_which_can't_last": "75 to 225 °C", "C left in broken ligands by its first dose": [0.16, 4.3, 5.9, 6.2, 6.3, 6.7, 7.4], "at_375_°C_where_the_cycles_give_no_growth": {"left_on_each_nm2": {"I*": 3.0, "Zr(Cp)*": 2.0, "Zr(cyclo[CCHCHCHCH])*": 0.53, "Al*": 0.17}}}, "optB88-vdW": {"outcomes": {"50 to 225 °C": "no growth of ZrAl3, with solid ZrC favoured", "250 to 300 °C": "etching, with solid ZrC favoured", "325 to 500 °C": "etching, with solid C favoured; a dose converts or removes nearly all of the main solid within reach, so the amounts may depend on that assumed depth", "525 °C": "etching, with solid ZrC favoured; a dose converts or removes nearly all of the main solid within reach, so the amounts may depend on that assumed depth", "550 °C": "etching, with solid C favoured; a dose converts or removes nearly all of the main solid within reach, so the amounts may depend on that assumed depth", "575 to 650 °C": "etching; a dose converts or removes nearly all of the main solid within reach, so the amounts may depend on that assumed depth"}, "°C": [100, 150, 200, 250, 300, 350, 400], "Zr in a cycle": [0, -0.017, -0.02, -0.16, -2.0, -3.8, -3.8], "Al in a cycle": [-0.015, -0.051, -0.061, -0.49, -6.0, -11, -11], "Zr from the precursor alone, with no sink for its carbon": [0, 0, 0, 0, 0, 0, 0], "Zr from the precursor alone, if its residues can form solids, and its carbon graphite, with no barrier": [0, 0, 0, 0, 0, 0, 0], "where_the_film_loses_almost_only_Al,_which_can't_last": "75 °C", "C left in broken ligands by its first dose": [0.1, 2.2, 5.0, 6.0, 6.3, 6.7, 8.0], "at_225_°C_where_the_cycles_give_no_growth": {"left_on_each_nm2": {"I*": 4.0, "Zr(Cp)*": 1.2, "cyclo[CCCHCHCH]*": 0.99, "CH2*": 0.14}}}, "RPBE": {"outcomes": {"50 to 225 °C": "no growth of ZrAl3", "250 to 275 °C": "etching", "300 to 650 °C": "etching; a dose converts or removes nearly all of the main solid within reach, so the amounts may depend on that assumed depth"}, "°C": [100, 150, 200, 250, 300, 350, 400], "Zr in a cycle": [0, 0, -0.018, -0.43, -3.8, -3.8, -3.8], "Al in a cycle": [0, -0.008, -0.053, -1.3, -11, -11, -11], "Zr from the precursor alone, with no sink for its carbon": [0, 0, 0, 0, 0, 0, 0], "Zr from the precursor alone, if its residues can form solids, and its carbon graphite, with no barrier": [0, 0, 0, 0, 0, 0, 0], "where_the_film_loses_almost_only_Al,_which_can't_last": "125 to 150 °C", "C left in broken ligands by its first dose": [0, 0, 0, 0, 0, 0, 0], "at_225_°C_where_the_cycles_give_no_growth": {"left_on_each_nm2": {"I*": 2.0}}}, "rev-vdW-DF2, if every adsorbate crowds every other": {"50 °C": "no growth of ZrAl3, with solid ZrI3 favoured", "75 to 275 °C": "no growth of ZrAl3, with solid ZrC favoured", "300 to 325 °C": "etching, with solid ZrC favoured", "350 to 475 °C": "etching, with solid C favoured; a dose converts or removes nearly all of the main solid within reach, so the amounts may depend on that assumed depth", "500 to 650 °C": "etching; a dose converts or removes nearly all of the main solid within reach, so the amounts may depend on that assumed depth"}, "rev-vdW-DF2, if a metal atom can join or leave the film with one halogen, as at a kink": {"50 to 225 °C": "no growth of ZrAl3, with solid ZrC favoured", "250 °C": "etching, with solid ZrC favoured", "275 °C": "etching, with solid C favoured", "300 to 525 °C": "etching, with solid C favoured; a dose converts or removes nearly all of the main solid within reach, so the amounts may depend on that assumed depth", "550 to 650 °C": "etching; a dose converts or removes nearly all of the main solid within reach, so the amounts may depend on that assumed depth"}}, "one_simulated_cycle": {"about": "Cycle 100 of rev-vdW-DF2's simulation at 400 °C, on each nm². Only the largest amounts are given.", "doses": [{"dose": "Zr(CH3)2Cp2", "gases_given_off_less_taken_up": {"AlI(g)": 0.61, "AlI3(g)": 0.36, "ZrI4(g)": 0.23, "H2(g)": 0.15, "Zr(CH3)2Cp2(g)": -0.01}, "left_after_its_purge": {"I*": 2.0, "Zr(cyclo[CCHCHCHCH])*": 1.5, "Zr(Cp)*": 0.52, "C*": 0.38, "Al*": 0.12, "C2*": 0.083}, "change_in_solids": {"ZrAl3(s)": -0.61, "ZrAl2(s)": 0.33, "Zr2Al3(s)": 0.027}}, {"dose": "AlI3", "gases_given_off_less_taken_up": {"AlI(g)": 25, "AlI3(g)": -15, "ZrI4(g)": 3.5, "I2(g)": 0.62, "AlHI2(g)": 0.37, "I(g)": 0.094, "H2(g)": 0.015}, "left_after_its_purge": {"I*": 5.8, "Zr(cyclo[CCHCHCHCH])*": 1.9, "C*": 0.4, "Zr(Cp)*": 0.14, "C2*": 0.092}, "change_in_solids": {"ZrAl3(s)": -3.1, "ZrAl2(s)": -0.33, "Zr2Al3(s)": -0.027}}, {"dose": "H2", "gases_given_off_less_taken_up": {"HI(g)": 0.98, "H2(g)": -0.85, "I2(g)": 0.085, "C2H2(g)": 0.04, "I(g)": 0.03, "C2H4(g)": 0.014}, "left_after_its_purge": {"I*": 4.7, "Zr(cyclo[CCHCHCHCH])*": 1.3, "Zr(Cp)*": 0.7, "C*": 0.33, "C2*": 0.063}, "change_in_solids": {}}], "atoms_still_piling_up_in_each_cycle": {"H": 0.0075}}, "simulated_window_up_to_400_°C": {"rev-vdW-DF2": "none", "r²SCAN+rVV10": "none", "optB88-vdW": "none", "RPBE": "none", "agreement": "No functional has one.", "rev-vdW-DF2, if every adsorbate crowds every other": "none", "rev-vdW-DF2, if the steps whose tops weren't found have no barrier": "none", "rev-vdW-DF2, if a metal atom can join or leave the film with one halogen, as at a kink": "none"}}